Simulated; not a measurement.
{"formula": "Nd4S3Br6", "space_group": "C2/c", "property": "band gap under pressure", "method": {"name": "r²SCAN+rVV10, from cells of slightly less and more volume with the shape and atoms relaxed, at 0 K", "program": "our DFT code", "known_error": "In our tests of r²SCAN on nine mostly stiff crystals without moments, the gap's dE/d ln V was on average 1.0 eV from the measured one and its dE/dP 7 meV per GPa, though a soft crystal's error per GPa can be many times that; none of those tests used our PAW files with 4f in the core."}, "notes": ["With 4f held in the core, the band edges are those of the other electrons, and the real crystal may have a 4f level between them.", "The remaining notes are on the crystal's structure and ground state.", "Nd is calculated as trivalent, with its 4f electrons held in the core, so their moment and levels are left out. Its PAW file is pslibrary's, regenerated with an added f projector that was set by agreement with VASP.", "The gap in r²SCAN+rVV10 is usually too narrow, but the 4f levels that are left out, above all Pr's and Tb's, can really lie inside a wide gap, and make the real one narrower still."], "values": {"gap_slope_with_pressure_meV_per_GPa": -34.0, "gap_slope_with_log_volume_eV": 1.74, "least_direct_gap_slope_with_log_volume_eV": 1.73, "hydrostatic_bulk_modulus_GPa": 51.2}, "structure": {"cell": {"a": 29.376, "b": 6.849, "c": 7.172, "beta": 94.68}, "sites": [["Nd", "8f", 0.057, 0.1917, 0.4836], ["Nd", "8f", 0.1714, 0.1939, 0.0946], ["S", "4e", 0, 0.9452, 0.25], ["S", "8f", 0.1166, 0.0545, 0.7901], ["Br", "8f", 0.0517, 0.3908, 0.1081], ["Br", "8f", 0.156, 0.4045, 0.4469], ["Br", "8f", 0.2355, 0.0855, 0.8118]], "relaxed_in": "r²SCAN+rVV10", "starting_structure": "a measured one from the Crystallography Open Database"}, "ground_state": {"method": "r²SCAN+rVV10", "program": "our DFT code", "energy_above_hull_meV_per_atom": 1, "band_gap_eV": 3.15, "magnetic_order_without_4f_moments": "none"}, "notes_on_the_results": {"notes": ["With 2% less and more volume (steps of 0.02 in ln V), and the shape and atoms relaxed, the pressure changes by +1.08 and −0.97 GPa, which is a bulk modulus of 51.2 GPa. Each 1% of volume changes a by 0.43%, b by 0.37% and c by 0.21%, and the angles too.", "The r²SCAN+rVV10 gap changes by −37 meV when squeezed and by +32 meV when stretched, so dE/d ln V is 1.74 eV and dE/dP is −34.0 meV per GPa.", "The gap stays direct, so the least direct gap has nearly the same slope."]}, "run_times": {"this_property": ["Our DFT code, r²SCAN+rVV10 relaxation in a fixed cell, 9 runs (26 atoms, 60 k-points): from 34 s (3 steps) to 57 s (5 steps) on 16 vCPUs (AMD EPYC), summing to 6.9 min.", "Our DFT code, r²SCAN+rVV10 single point with band energies, 3 runs (26 atoms, 20 k-points, bands at 33 k-points): 14 to 22 s each on 16 vCPUs (AMD EPYC), summing to 51 s.", "Together these used 2.1 vCPU-hours."]}}